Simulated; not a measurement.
{"formula": "In3AsSe3", "space_group": "Pmn2_1", "property": "electric field gradients and quadrupole couplings", "method": {"name": "r²SCAN+rVV10", "program": "dft", "known_error": "In our tests on 74 crystals, 83 quadrupole couplings of various elements lay typically 10% from the measured ones, and within 25% four times in five, though small ones can be far off."}, "notes": ["The gradients are for atoms at rest. Vzz is the tensor's principal value of largest size. A coupling is the size of eQVzz/h, for the isotope's tabulated quadrupole moment Q (Stone, IAEA, INDC(NDS)-0833, 2021). A site's number counts its element's sites in the structure's order.", "Spin–orbit coupling is left out, which can move the gradients at and beside In. In our tests it moved some heavy elements' by next to nothing, and Bi's in Bi₂Se₃ by over half."], "caution": "The crystal's structure or ground state is in some doubt; see the notes after the results.", "structure": {"cell": {"a": 4.159, "b": 16.59, "c": 5.913}, "sites": [["In", "2a", 0, 0.0657, 0], ["In", "2a", 0, 0.3004, 0.0016], ["In", "2a", 0, 0.566, 0.0095], ["As", "2a", 0, 0.433, 0.2455], ["Se", "2a", 0, 0.1826, 0.2727], ["Se", "2a", 0, 0.7041, 0.2231], ["Se", "2a", 0, 0.9282, 0.2207]], "relaxed_in": "r²SCAN+rVV10", "starting_structure": "a calculated one from the Alexandria database"}, "values": {"sites": {"In1": {"Vzz_1e21_V_per_m2": -8.25, "asymmetry": 0.13, "isotope": "115In", "quadrupole_coupling_size_MHz": 154, "highest_NQR_line_MHz": 25.6}, "In2": {"Vzz_1e21_V_per_m2": -8.06, "asymmetry": 0.4, "isotope": "115In", "quadrupole_coupling_size_MHz": 150, "highest_NQR_line_MHz": 24.7}, "In3": {"Vzz_1e21_V_per_m2": 3.98, "asymmetry": 0.05, "isotope": "115In", "quadrupole_coupling_size_MHz": 74.3, "highest_NQR_line_MHz": 12.4}, "As": {"Vzz_1e21_V_per_m2": -2.66, "asymmetry": 0.51, "Vzz_axis": "along a", "isotope": "75As", "quadrupole_coupling_size_MHz": 20.0, "highest_NQR_line_MHz": 10.4}, "Se1": {"Vzz_1e21_V_per_m2": -35.4, "asymmetry": 0.24}, "Se2": {"Vzz_1e21_V_per_m2": -14.0, "asymmetry": 0.01}, "Se3": {"Vzz_1e21_V_per_m2": -15.0, "asymmetry": 0.02}}}, "ground_state": {"method": "r²SCAN+rVV10", "program": "dft", "energy_above_hull_meV_per_atom": 18, "magnetic_order": "none"}, "notes_on_the_results": {"notes": ["By Löwdin's projections, As's p orbital along the axis of Vzz holds 1.27 electrons, and the two across it 1.25 each on average. These counts move charge from anions to cations, so they compare only between sites with like neighbours, and to about 0.03 electron. In our tests an imbalance of under 0.2 electron followed the gradient poorly.", "The remaining notes are on the crystal's structure and ground state.", "At its size, the gap in r²SCAN+rVV10 is typically 20 to 40% too narrow, by our tests, and can be under half the real one."]}, "run_times": {"this_property": ["r²SCAN+rVV10 single point with electric field gradients (14 atoms, 100 k-points): 45 s on 4 vCPUs (AMD EPYC).", "r²SCAN+rVV10 single point (14 atoms, 100 k-points): 55 s on 4 vCPUs (AMD EPYC).", "Together these used 6.7 vCPU-minutes."]}}